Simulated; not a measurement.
{"formula": "Li4PbFeO6", "space_group": "C2", "property": "electric field gradients and quadrupole couplings", "method": {"name": "r²SCAN+U (U = 2.5 eV on Fe)", "program": "dft", "known_error": "In our tests on 74 crystals, none a known magnet or with a U, 83 quadrupole couplings lay typically 10% from the measured ones, but small ones can be far off, and in four salts with nearly degenerate d orbitals Fe's Mössbauer splittings were mostly 1.6 to 3 times too large."}, "notes": ["The gradients are for atoms at rest. Vzz is the tensor's principal value of largest size. A coupling is the size of eQVzz/h, for the isotope's tabulated quadrupole moment Q (Stone, IAEA, INDC(NDS)-0833, 2021). A site's number counts its element's sites in the structure's order.", "Spin–orbit coupling is left out, which can move the gradients at and beside Pb. In our tests it moved some heavy elements' by next to nothing, and Bi's in Bi₂Se₃ by over half.", "We haven't compared a gradient at Pb with measurement, so the known error doesn't cover it.", "The gradients are those of the magnetic state, whose order, uneven filling of the orbitals or slight distortion can give a site a gradient or an asymmetry that the structure's symmetry forbids. Where it makes a site's atoms differ, the largest is given. An NQR line leaves out the hyperfine field of that order, which would split it.", "The remaining notes are on the crystal's structure and ground state.", "In our tests on oxides, the gap in r²SCAN with a U missed measured ones by 0.5 eV on average, and was about as often too wide as too narrow.", "r²SCAN+U can choose the wrong magnetic order, or give one to a crystal that really has none."], "caution": "Some of these results are doubtful; see the notes after them.", "structure": {"cell": {"a": 5.163, "b": 9.346, "c": 5.09, "beta": 107.3}, "sites": [["Li", "2a", 0, 0, 0], ["Li", "2a", 0, 0.3071, 0], ["Li", "2a", 0, 0.6244, 0], ["Li", "2b", 0, 0.1505, 0.5], ["Pb", "2b", 0, 0.8136, 0.5], ["Fe", "2b", 0, 0.4878, 0.5], ["O", "4c", 0.2256, 0.4878, 0.2786], ["O", "4c", 0.2336, 0.3407, 0.743], ["O", "4c", 0.2338, 0.6439, 0.7443]], "relaxed_in": "r²SCAN+U (U = 2.5 eV on Fe)", "starting_structure": "a calculated one from the Open Quantum Materials Database"}, "values": {"sites": {"Li1": {"Vzz_1e21_V_per_m2": 0.181, "asymmetry": 0.19, "Vzz_axis": "towards a neighbouring O", "isotope": "7Li", "quadrupole_coupling_size_MHz": 0.175, "highest_NQR_line_MHz": 0.088}, "Li2": {"Vzz_1e21_V_per_m2": 0.142, "asymmetry": 1.0, "isotope": "7Li", "quadrupole_coupling_size_MHz": 0.138, "highest_NQR_line_MHz": 0.079}, "Li3": {"Vzz_1e21_V_per_m2": -0.176, "asymmetry": 0.15, "Vzz_axis": "towards a neighbouring O", "isotope": "7Li", "quadrupole_coupling_size_MHz": 0.17, "highest_NQR_line_MHz": 0.085}, "Li4": {"Vzz_1e21_V_per_m2": -0.103, "asymmetry": 0.2, "Vzz_axis": "towards a neighbouring O", "isotope": "7Li", "quadrupole_coupling_size_MHz": 0.099, "highest_NQR_line_MHz": 0.05}, "Pb": {"Vzz_1e21_V_per_m2": -15.5, "asymmetry": 0.63}, "Fe": {"Vzz_1e21_V_per_m2": -0.52, "asymmetry": 0.56}, "O1": {"Vzz_1e21_V_per_m2": 7.75, "asymmetry": 0.9, "isotope": "17O", "quadrupole_coupling_size_MHz": 4.8, "highest_NQR_line_MHz": 1.29}, "O2": {"Vzz_1e21_V_per_m2": -6.46, "asymmetry": 0.85, "isotope": "17O", "quadrupole_coupling_size_MHz": 4.0, "highest_NQR_line_MHz": 1.08}, "O3": {"Vzz_1e21_V_per_m2": -6.78, "asymmetry": 0.57, "isotope": "17O", "quadrupole_coupling_size_MHz": 4.2, "highest_NQR_line_MHz": 1.19}}}, "ground_state": {"method": "r²SCAN+U", "program": "dft", "energy_above_hull_meV_per_atom": 36, "magnetic_order": "antiferromagnetic"}, "notes_on_the_results": {"notes": ["Where the asymmetry is near 1, Vzz's sign and axis say little.", "The remaining notes are on the crystal's structure and ground state.", "The electrons with a U may settle in several states, and this is the lowest that a search found in this cell."]}, "run_times": {"this_property": ["r²SCAN+U single point with electric field gradients (24 atoms, 168 k-points, spin-polarised): 56 s on 16 vCPUs (Intel Xeon)."]}}